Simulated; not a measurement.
{"formula": "Bi2Ge3O9", "space_group": "P6_3/m", "property": "infrared spectrum", "method": {"name": "r²SCAN, from the harmonic vibrations at Γ and the Born charges", "program": "dft", "known_error": "In our tests of r²SCAN on 200 measured infrared and Raman lines of 41 crystals, half of the frequencies were within 1.6% and nine in ten within 7%, soft ones worst, but no intensity was compared with a measurement."}, "notes": ["By symmetry, the optical modes are 8Ag + 6E1g + 8E2g, seen in Raman spectra alone; 5Au + 7E1u, seen in infrared spectra alone; and 6Bg + 8Bu + 6E2u, seen in neither.", "The lines are at their harmonic, transverse frequencies. Stability away from Γ wasn't calculated. Only some are described one by one, mostly the strongest. Intensities are areas, averaged over directions and for a mole of the formula as it's written. A relative one has the largest as 100, and is null where symmetry forbids the line. Brackets give the direction of the field that is absorbed. Only the main shares of the kinetic energy are given. A line with no motion named may still stretch bonds.", "The values leave out spin–orbit coupling.", "The remaining notes are on the crystal's structure and ground state.", "With spin–orbit coupling a gap in r²SCAN is usually too narrow, so it needn't be nearer the real one than the gap without."], "caution": "Some of these results are doubtful; see the notes after them.", "structure": {"cell": {"a": 7.002, "c": 9.903}, "sites": [["Bi", "4f", "1/3", "2/3", 0.0265], ["Ge", "6h", 0.2915, 0.0746, 0.25], ["O", "6h", 0.0663, 0.7999, 0.25], ["O", "12i", 0.0787, 0.6507, 0.603]], "relaxed_in": "r²SCAN", "starting_structure": "a measured one from the Crystallography Open Database"}, "values": {"infrared_active_lines": 12, "strongest_line_cm-1": 754, "its_intensity_km_per_mol": 3110, "total_intensity_km_per_mol": 10760, "highest_polar_longitudinal_frequency_cm-1": 909, "lines": [{"frequency_cm-1": 56, "symmetry": "E2u", "relative_intensity": null, "raman_active": false, "kinetic_energy": "Bi 88%"}, {"frequency_cm-1": 120, "symmetry": "E1u (⊥ c)", "relative_intensity": 14, "raman_active": false, "kinetic_energy": "Bi 40%, Ge 38%, O 22%"}, {"frequency_cm-1": 195, "symmetry": "Au (∥ c)", "relative_intensity": 12, "raman_active": false, "kinetic_energy": "O 60%, Bi 30%"}, {"frequency_cm-1": 264, "symmetry": "E1u (⊥ c)", "relative_intensity": 32, "raman_active": false, "kinetic_energy": "O 78%, Ge 20%", "motion": "bends Ge₃O₉ groups"}, {"frequency_cm-1": 347, "symmetry": "E1u (⊥ c)", "relative_intensity": 36, "raman_active": false, "kinetic_energy": "O 93%", "motion": "bends Ge₃O₉ groups"}, {"frequency_cm-1": 529, "symmetry": "E1u (⊥ c)", "relative_intensity": 36, "raman_active": false, "kinetic_energy": "O 60%, Ge 40%", "motion": "stretches Ge–O"}, {"frequency_cm-1": 754, "symmetry": "E1u (⊥ c)", "relative_intensity": 100, "raman_active": false, "kinetic_energy": "O 89%", "motion": "stretches Ge–O"}, {"frequency_cm-1": 783, "symmetry": "Au (∥ c)", "relative_intensity": 81, "raman_active": false, "kinetic_energy": "O 86%", "motion": "stretches Ge–O antisymmetrically"}, {"frequency_cm-1": 887, "symmetry": "E1u (⊥ c)", "relative_intensity": 17, "raman_active": false, "kinetic_energy": "O 96%", "motion": "stretches Ge–O"}, {"frequency_cm-1": 888, "symmetry": "E2g", "relative_intensity": null, "raman_active": true, "kinetic_energy": "O 97%", "motion": "stretches Ge–O"}], "all_absorbing_lines_cm-1": [113, 120, 195, 202, 264, 307, 347, 434, 529, 754, 783, 887], "their_relative_intensities": [2, 14, 12, 5, 32, 6, 36, 6, 36, 100, 81, 17]}, "ground_state": {"method": "r²SCAN", "program": "dft", "energy_above_hull_meV_per_atom": 21, "magnetic_order": "none"}, "notes_on_the_results": {"notes": ["The second strongest line, at 783 cm⁻¹, is 81% as strong as the strongest, so a small error could make them change places.", "The Born charges, as means over directions and each element's atoms, are 4.16 for Bi, 3.54 for Ge and −2.11 for O.", "The remaining notes are on the crystal's structure and ground state.", "Without spin–orbit coupling, a wide gap in r²SCAN of an oxide of Bi is typically within about 10% of the measured edge of absorption."]}, "run_times": {"this_property": ["r²SCAN DFPT Γ-point phonons, permittivity and Born charges with their ground state (28 atoms, 48 k-points): 8.4 min on 16 vCPUs (AMD EPYC)."]}}